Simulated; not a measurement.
{"formula": "CsBaVSe4", "space_group": "P2_1/m", "property": "relaxed structure and formation energy", "method": {"name": "r²SCAN+rVV10", "program": "dft", "known_error": "On compounds with a large volume per atom in our tests, it missed measured formation enthalpies by 0.06 eV per atom and volumes by 1.7% on average. Its competing phases and elements may have used any of our builds. Put on one zero, their energies agreed within 0.13 meV per atom in nine of ten, but about one magnetic run in fifty ended in another state."}, "notes": ["A learned potential took the relaxation's first steps, and DFT finished it. No distortion of lower symmetry was looked for, except any that an order of spins or orbitals brings, so the crystal may be unstable against one.", "The hull is built from a list of measured and predicted phases of these elements, in the same method. Most of those were relaxed by a learned potential and then loosely by DFT, which in a few left the potential's cell as it was.", "In our tests the cohesive energies of 22 transition metals missed by 0.4 eV per atom on average, and a compound carries its elements' errors in proportion.", "A label such as Se1 counts that element's sites, in the structure's order.", "The formation energy is relative to bcc Cs, bcc Ba, bcc V and trigonal Se.", "Our list of phases has no other structure of this formula, so none was compared.", "The gap in r²SCAN+rVV10 is typically 20 to 30% too narrow, by our tests."], "structure": {"cell": {"a": 6.762, "b": 7.099, "c": 10.138, "beta": 110.4}, "sites": [["Cs", "2e", 0.1617, 0.25, 0.407], ["Ba", "2e", 0.2834, 0.25, 0.9735], ["V", "2e", 0.6647, 0.25, 0.7926], ["Se", "2e", 0.838, 0.25, 0.0325], ["Se", "2e", 0.89, 0.25, 0.6731], ["Se", "4f", 0.452, 0.5054, 0.737]], "relaxed_in": "r²SCAN+rVV10", "before_relaxation": {"source": "a calculated one from the Alexandria database", "space_group": "P2_1/m", "cell": {"a": 7.18, "b": 7.21, "c": 10.194, "beta": 108.1}, "sites": [["Cs", "2e", 0.2043, 0.25, 0.4242], ["Ba", "2e", 0.2706, 0.25, 0.9632], ["V", "2e", 0.6857, 0.25, 0.8081], ["Se", "2e", 0.8528, 0.25, 0.0409], ["Se", "2e", 0.8929, 0.25, 0.6773], ["Se", "4f", 0.4832, 0.5034, 0.758]]}}, "values": {"formation_energy_eV_per_atom": -1.498, "energy_above_hull_meV_per_atom": 0, "cohesive_energy_eV_per_atom": 4.18, "band_gap_eV": 1.28, "gap_is_direct": false, "least_direct_gap_eV": 1.41, "density_g_per_cm3": 4.64, "volume_Å3_per_atom": 32.58, "magnetic_order": "none", "dimensions_of_bonding": 3, "is_polar": false, "nearest_neighbours_Å": {"V–Se": 2.25, "Ba–Se": 3.27, "Cs–Se": 3.63}, "neighbours": {"Cs": "10 Se at 3.63 to 4.26 Å and 1 V at 4.19 Å [1 more Se at 4.72 Å]", "Ba": "9 Se at 3.27 to 3.64 Å and 1 V at 3.65 Å", "V": "4 Se (1 at 2.25, 2 at 2.26 and 1 at 2.30 Å) [VSe₄ tetrahedron]", "Se1": "1 V at 2.30 Å, 4 Ba (1 at 3.27, 1 at 3.59 and 2 at 3.64 Å) and 1 Cs at 3.66 Å", "Se2": "1 V at 2.25 Å, 1 Ba at 3.27 Å and 3 Cs (2 at 3.63 and 1 at 3.76 Å)", "Se3": "1 V at 2.26 Å, 2 Ba at 3.34 and 3.50 Å and 3 Cs (1 at 3.71, 1 at 3.82 and 1 at 4.26 Å)"}, "lowest_mixture_of_other_formulas": [{"formula": "Cs3VSe4", "space_group": "Pnma", "share_of_atoms": 0.381, "formation_energy_eV_per_atom": -1.328, "structure_is_from": "Alexandria"}, {"formula": "V5Se8", "space_group": "C2/m", "share_of_atoms": 0.248, "formation_energy_eV_per_atom": -0.987, "structure_is_from": "the Materials Project"}, {"formula": "BaSe", "space_group": "Fm-3m", "share_of_atoms": 0.2, "formation_energy_eV_per_atom": -2.395, "structure_is_from": "the Materials Project"}, {"formula": "BaSe3", "space_group": "P-42_1m", "share_of_atoms": 0.171, "formation_energy_eV_per_atom": -1.266, "structure_is_from": "the Materials Project"}], "energy_above_that_mixture_meV_per_atom": -52}, "notes_on_the_results": {"notes": ["Through its 9 Se, Ba shares faces with 2 Ba and 1 V, edges with 2 Ba and 3 V, and corners with 4 Ba. Through its 4 Se, V shares a face with 1 Ba, and edges with 3 Ba. That count leaves out Cs.", "No moments survive from a start with parallel spins.", "The band gap is indirect, from the zone-boundary point k = (0.5, 0, −0.5) to a point near k = (0.12, 0, −0.24). The least direct gap lies at a point near k = (0.34, 0, −0.19). Here k is in the reciprocal axes of the conventional cell."]}, "run_times": {"relaxation_and_ground_state": ["The learned potential PET-OMat, first guess at the structure, which DFT may not use (14 atoms): 9 s on 4 vCPUs (Intel Xeon).", "r²SCAN+rVV10 single point (14 atoms, 24 k-points, spin-polarised): 15 s on 4 vCPUs (AMD EPYC 9R45).", "r²SCAN+rVV10 single point (14 atoms, 90 k-points): 7 s on 16 vCPUs (AMD EPYC).", "r²SCAN+rVV10 relaxation (14 atoms, 24 k-points, 6 steps): 16 s on 4 vCPUs (AMD EPYC 9R05).", "r²SCAN+rVV10 single point with band energies (14 atoms, 24 k-points, bands at 76 k-points): 3 s on one H100 GPU.", "r²SCAN+rVV10 single point with band energies (14 atoms, 24 k-points, bands at 48 k-points): 11 s on 16 vCPUs (AMD EPYC).", "r²SCAN+rVV10 single point with band energies, 2 runs (14 atoms, 24 k-points): 19 s (bands at 20 k-points) and 26 s (bands at 40 k-points) on 4 vCPUs (AMD EPYC).", "Together these used 10 vCPU-minutes and 3 s of an H100."]}}